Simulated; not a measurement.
{"formula": "Cu3Si", "space_group": "Pm-3m", "property": "surface energy and work function", "of": {"face": "(1 0 0)", "terminations": ["CuSi, with 2 Cu at 1.80 Å beneath it as cut", "2 Cu, with CuSi at 1.80 Å beneath it as cut"]}, "method": {"name": "r²SCAN on a slab", "program": "dft", "known_error": "In our r²SCAN tests, work functions were 0.2 eV too low on average and up to 0.7 (37 faces of 16 crystals), and five elements' mean surface energies within 21% of measurement; compounds' are untested."}, "notes": ["The surface stress is rough: in our test on one face of a metal, it went from 0.8 to 1.9 N/m with the mesh and the thickness.", "The cut breaks 30.9 Cu–Cu (2.54 Å) and 30.9 Cu–Si (2.54 Å) bonds per nm², for the two new faces together.", "The slab's two sides differ, so its energy and stress are their means, and any pair of numbers is in the order of the terminations.", "The slab is bare and stoichiometric. A learned potential (PET-OMat) chose its cut and starting positions, from which r²SCAN relaxed it, with its middle held. A reconstruction may have been missed, and no other thickness was tried."], "caution": "The crystal's structure or ground state is in some doubt; see the notes after the results.", "structure": {"cell": {"a": 3.596}, "sites": [["Cu", "3c", 0, 0.5, 0.5], ["Si", "1a", 0, 0, 0]], "relaxed_in": "r²SCAN", "starting_structure": "a calculated one from the Alexandria database", "slab": {"atoms": 16, "thickness_A": 14.4, "surface_cell": {"a": 3.6, "b": 3.6, "gamma": 90.0}}}, "values": {"mean_surface_energy_J_per_m2": 1.66, "work_function_eV": [4.9, 4.63], "mean_tensile_surface_stress_averaged_over_directions_N_per_m": 1.4, "outer_atoms_move_out_from_slab_middle_A": [{"Cu": 0.0, "Si": -0.04}, {"Cu": -0.12}]}, "ground_state": {"method": "r²SCAN", "program": "dft", "energy_above_hull_meV_per_atom": 36, "magnetic_order": "none"}, "notes_on_the_results": {"notes": ["The remaining notes are on the crystal's structure and ground state.", "Another structure of this formula, one built by analogy in space group Pmmn, lies 24 meV per atom below the crystal."]}, "run_times": {"this_property": ["The learned potential PET-OMat, first guess at the structure, which DFT may not use (4 atoms): 7 s on 4 vCPUs (AMD EPYC).", "The learned potential PET-OMat, screening and relaxations of candidate slabs, 3 runs (at most 112 atoms): from 26 s (1 face) to 93 s (8 faces) on 16 vCPUs (AMD EPYC), summing to 2.8 min.", "r²SCAN relaxation in a fixed cell, 4 runs (cell with vacuum): from 14 s (28 atoms, 64 k-points, 4 steps) to 3.8 min (48 atoms, 48 k-points, 5 steps) on 16 vCPUs, summing to 5.8 min.", "r²SCAN single point, 3 runs (cell with vacuum): from 39 s (28 atoms, 121 k-points) to 64 s (48 atoms, 88 k-points) on 16 vCPUs, summing to 2.7 min.", "r²SCAN single point, 4 runs: from 22 s (4 atoms, 4,864 k-points) to 84 s (8 atoms, 2,288 k-points) on 4 vCPUs (Intel Xeon), summing to 3.7 min.", "Together these used 3.3 vCPU-hours.", "These runs were for 4 cuts of its faces together."]}}